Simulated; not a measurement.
{"formula": "LaVO3", "space_group": "P2_1/c", "property": "surface energy and band edges", "of": {"face": "(1 0 -1)", "termination": "2 O, with O at 0.80 Å beneath it as cut"}, "method": {"name": "r²SCAN+U (U = 1 eV on V) on a slab", "program": "dft"}, "notes": ["The cut breaks 13.7 La–O (2.39 to 2.66 Å) and 9.2 V–O (1.98 to 2.01 Å) bonds per nm², for the two new faces together.", "In the slab, the orbitals that have a U started from the crystal's own filling. The free atoms were slightly shaken. The outer ions' other fillings weren't searched, and one may lie lower.", "The slab is bare and stoichiometric. A learned potential (PET-OMat) chose its cut and starting positions, from which r²SCAN+U relaxed it.", "The remaining notes are on the crystal's structure and ground state.", "In our tests on oxides, the gap in r²SCAN with a U missed measured ones by 0.5 eV on average, and was about as often too wide as too narrow.", "r²SCAN+U can choose the wrong magnetic order, or give one to a crystal that really has none.", "With a U, an order of the d orbitals can distort a crystal far more than it really does."], "caution": "Some of these results are doubtful; see the notes after them.", "structure": {"cell": {"a": 5.558, "b": 5.501, "c": 9.679, "beta": 124.84}, "sites": [["La", "4e", 0.2464, 0.0289, 0.7505], ["V", "2a", 0, 0, 0], ["V", "2d", 0.5, 0, 0.5], ["O", "4e", 0.1756, 0.2186, 0.4593], ["O", "4e", 0.2363, 0.7179, 0.4581], ["O", "4e", 0.3293, 0.0133, 0.2534]], "relaxed_in": "r²SCAN+U (U = 1 eV on V)", "starting_structure": "a measured one from the Crystallography Open Database", "slab": {"atoms": 40, "thickness_A": 11.1, "surface_cell": {"a": 5.5, "b": 7.94, "gamma": 90.0}}}, "values": {"surface_energy_J_per_m2": null, "ionisation_energy_eV": null, "electron_affinity_eV": null}, "ground_state": {"method": "r²SCAN+U", "program": "dft", "energy_above_hull_meV_per_atom": 0, "magnetic_order": "antiferromagnetic"}, "notes_on_the_results": {"notes": ["The slab, or the cell that it's set against, may not have kept the crystal's state of spins and orbitals. So its figures are unreliable, and none is given as a value.", "The remaining notes are on the crystal's structure and ground state.", "The crystal's structure is within 0.1 Å of space group Pnma.", "The crystal's relaxation began in space group Pnma with 20 atoms in the primitive cell, and didn't keep that symmetry.", "The lowest calculated mixture of competing phases rests on the fitted energy of V, with which that metal's compounds are usually off by 0.1 eV for each of its atoms, and seldom by over 0.3. Alloys and other metal-rich compounds of V are left out in r²SCAN+U, and one of them might lower the mixture."], "on_the_method": {"known_error": "None applies, since it gives no value."}}, "run_times": {"this_property": ["The learned potential PET-OMat, first guess at the structure, which DFT may not use (20 atoms): 9 s on 4 vCPUs (Intel Xeon).", "The learned potential PET-OMat, screening and relaxations of candidate slabs, 4 runs (at most 96 atoms): from 54 s (1 face) to 2.9 min (14 faces) on 16 vCPUs, summing to 6.5 min.", "r²SCAN+U relaxation in a fixed cell, 5 runs (spin-polarised): from 3.0 min (20 atoms, 60 k-points, 7 steps) to 2.1 h (80 atoms, 6 k-points, cell with vacuum, 11 steps) on 16 vCPUs, summing to 2.7 h.", "r²SCAN+U relaxation in a fixed cell (40 atoms, 9 k-points, spin-polarised, cell with vacuum, 12 steps): 36 min on 32 vCPUs (AMD EPYC).", "r²SCAN+U single point, 8 runs (spin-polarised): from 20 s (20 atoms, 60 k-points) to 12 min (60 atoms, 16 k-points, cell with vacuum) on 16 vCPUs, summing to 29 min.", "r²SCAN+U single point, 2 runs (spin-polarised): 1.9 min (20 atoms, 900 k-points) and 1.9 h (60 atoms, 100 k-points, cell with vacuum) on 32 vCPUs.", "r²SCAN+U single point, with its SCF unconverged (60 atoms, 100 k-points, spin-polarised, cell with vacuum): 2.0 h on 32 vCPUs (Intel Xeon).", "r²SCAN+U single point, out of memory (60 atoms, 100 k-points, spin-polarised, cell with vacuum): 8 s on 32 vCPUs (AMD EPYC).", "r²SCAN+U relaxation in a fixed cell, with its SCF unconverged (40 atoms, 9 k-points, spin-polarised, cell with vacuum): 5.2 min on 16 vCPUs (AMD EPYC).", "r²SCAN+U single point with band energies (20 atoms, 32 k-points, bands at 1 k-point, spin-polarised): 15 s on 16 vCPUs (AMD EPYC).", "HSE06 single point with band energies (20 atoms, 32 k-points, bands at 2 k-points, spin-polarised): 12 min on 16 vCPUs (Intel Xeon).", "Together these used 201 vCPU-hours.", "These runs were for 4 cuts of its faces together."]}}